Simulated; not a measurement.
{"formula": "Ba2BiCoO6", "space_group": "I4/mmm", "property": "electric field gradients and quadrupole couplings", "method": {"name": "r²SCAN+U (U = 2.3 eV on Co)", "program": "dft", "known_error": "In our tests on 74 crystals, none a known magnet or with a U, 83 quadrupole couplings lay typically 10% from the measured ones, but small ones can be far off, and in four salts with nearly degenerate d orbitals Fe's Mössbauer splittings were mostly 1.6 to 3 times too large."}, "notes": ["The gradients are for atoms at rest. Vzz is the tensor's principal value of largest size. A coupling is the size of eQVzz/h, for the isotope's tabulated quadrupole moment Q (Stone, IAEA, INDC(NDS)-0833, 2021, and for Bi arXiv:2503.19488). A site's number counts its element's sites in the structure's order. The gradients are calculated with harder PAW data than usual, which can change the gradients at elements other than Bi by about a tenth.", "Spin–orbit coupling is left out, which can move the gradients at and beside Bi. In our tests it moved some heavy elements' by next to nothing, and Bi's in Bi₂Se₃ by over half.", "The remaining notes are on the crystal's structure and ground state.", "In our tests on oxides, the gap in r²SCAN with a U missed measured ones by 0.5 eV on average, and was about as often too wide as too narrow.", "r²SCAN+U can choose the wrong magnetic order, or give one to a crystal that really has none."], "caution": "The crystal's structure or ground state is in some doubt; see the notes after the results.", "structure": {"cell": {"a": 5.92, "c": 8.066}, "sites": [["Ba", "4d", 0, 0.5, 0.25], ["Bi", "2a", 0, 0, 0], ["Co", "2b", 0, 0, 0.5], ["O", "4e", 0, 0, 0.2686], ["O", "8h", 0.249, 0.249, 0]], "relaxed_in": "r²SCAN+U (U = 2.3 eV on Co)", "starting_structure": "a calculated one from the Alexandria database"}, "values": {"sites": {"Ba": {"Vzz_1e21_V_per_m2": -2.07, "asymmetry": 0.18, "isotope": "137Ba", "quadrupole_coupling_size_MHz": 11.8, "highest_NQR_line_MHz": 5.93}, "Bi": {"Vzz_1e21_V_per_m2": 27.6, "asymmetry": 0.07, "Vzz_axis": "along c (towards a neighbouring O)", "isotope": "209Bi", "quadrupole_coupling_size_MHz": 281, "highest_NQR_line_MHz": 46.9}, "Co": {"Vzz_1e21_V_per_m2": 9.84, "asymmetry": 0.0, "isotope": "59Co", "quadrupole_coupling_size_MHz": 100.0, "highest_NQR_line_MHz": 21.4}, "O1": {"Vzz_1e21_V_per_m2": 9.61, "asymmetry": 0.01, "isotope": "17O", "quadrupole_coupling_size_MHz": 5.95, "highest_NQR_line_MHz": 1.78}, "O2": {"Vzz_1e21_V_per_m2": 14.2, "asymmetry": 0.06, "isotope": "17O", "quadrupole_coupling_size_MHz": 8.77, "highest_NQR_line_MHz": 2.63}}}, "ground_state": {"method": "r²SCAN+U", "program": "dft", "energy_above_hull_meV_per_atom": 15, "magnetic_order": "antiferromagnetic", "kind_of_order_is_decided_in_this_method": false}, "notes_on_the_results": {"notes": ["By Löwdin's projections, Bi's p orbital along the axis of Vzz holds 0.56 electrons, and the two across it 0.57 each on average. These counts move charge from anions to cations, so they compare only between sites with like neighbours, and to about 0.03 electron. In our tests an imbalance of under 0.2 electron followed the gradient poorly.", "The gradients are those of the magnetic state, whose order, uneven filling of the orbitals or slight distortion can give a site a gradient or an asymmetry that the structure's symmetry forbids. Where it makes a site's atoms differ, the largest is given. Vzz runs from +13.4 to +14.2 at O2. An NQR line leaves out the hyperfine field of that order, which would split it.", "The remaining notes are on the crystal's structure and ground state.", "The crystal's relaxation began in space group I4/m with 10 atoms in the primitive cell, and ended within 0.03 Å of the higher symmetry of space group I4/mmm.", "In its magnetic order, a distortion strains the crystal by up to 0.2%, which is averaged out in the structure that is given.", "The electrons with a U may settle in several states, and this is the lowest that a search found in this cell."]}, "run_times": {"this_property": ["r²SCAN+U single point with electric field gradients (20 atoms, 150 k-points, spin-polarised, 800 eV cutoff): 38 s on 16 vCPUs (AMD EPYC).", "r²SCAN+U single point (20 atoms, 150 k-points, spin-polarised): 39 s on 16 vCPUs (AMD EPYC).", "Together these used 21 vCPU-minutes."]}}